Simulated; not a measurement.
{"formula": "K2Pb2USe6", "space_group": "C2/m", "property": "spin–orbit splittings at the band edges", "method": {"name": "r²SCAN with spin–orbit coupling", "program": "dft", "known_error": "In our tests on 11 semiconductors with no atom heavier than tellurium, r²SCAN's split-off energies were typically 5% under the measured ones (in Carrier and Wei, arXiv:cond-mat/0403409), while its gaps are usually too narrow, and its spin splittings have had only one test against measurement (Sakano et al., arXiv:1205.3005)."}, "notes": ["The bands, and so the gap, were made self-consistent with spin–orbit coupling, with no atom moved.", "The crystal has an inversion, which with time reversal keeps every level twofold, so no band's spins are split.", "Coordinates of k are in the reciprocal axes of the conventional cell.", "The remaining notes are on the crystal's structure and ground state.", "Without spin–orbit coupling, the gap in r²SCAN+rVV10 of a compound of Pb, Bi or Po can be far wider than the real one, as it is in PbTe and Bi₂Te₃.", "With spin–orbit coupling a gap in r²SCAN+rVV10 is usually too narrow, so it needn't be nearer the real one than the gap without."], "values": {"r²SCAN_gap_without_the_coupling_eV": 0.85, "r²SCAN_gap_with_the_coupling_eV": 0.66, "valence_top_at": "zone-boundary point k = (0.5, 0.5, 0)", "conduction_bottom_at": "near k = (0.67, 0, −0.17)", "valence_spin_splitting_meV": 0, "valence_spin_splitting_coefficient_α_eV_Å": 0, "conduction_spin_splitting_meV": 0, "conduction_spin_splitting_coefficient_α_eV_Å": 0}, "structure": {"cell": {"a": 7.486, "b": 12.681, "c": 7.935, "beta": 109.35}, "sites": [["K", "4g", 0, 0.1787, 0], ["Pb", "4h", 0, 0.3319, 0.5], ["U", "2c", 0, 0, 0.5], ["Se", "4i", 0.2203, 0, 0.2929], ["Se", "8j", 0.2249, 0.1499, 0.7097]], "relaxed_in": "r²SCAN+rVV10", "starting_structure": "a calculated one from the Alexandria database"}, "ground_state": {"method": "r²SCAN+rVV10", "program": "dft", "energy_above_hull_meV_per_atom": 57, "magnetic_order": "none"}, "notes_on_the_results": {"notes": ["Without the coupling, the conduction edge at the zone-boundary point k = (0.5, 0.5, 0) has three levels within 267 meV. With it, the second pair of levels there lies 428 meV higher than the first, and the third 583 meV higher. The closest fit to one threefold level has a split-off energy of 459 meV. That doesn't count as a value, since they may be unrelated f levels of U.", "Without the coupling, the valence edge isn't a threefold level that lies clear of the other bands, so it gets no split-off energy."]}, "run_times": {"this_property": ["r²SCAN single point, 2 runs (11 atoms): 14 s (3×3×3 k-mesh) and 33 s (5×5×5 k-mesh) on 4 vCPUs (Intel Xeon).", "r²SCAN single point with band energies, 2 runs (11 atoms, 84 k-points): 12 s (bands at 67 k-points) and 20 s (bands at 120 k-points) on 16 vCPUs (AMD EPYC).", "r²SCAN single point with band energies (11 atoms, 84 k-points, bands at 15 k-points): 42 s on 4 vCPUs (Intel Xeon).", "r²SCAN+SOC single point with band energies (11 atoms, 45 k-points, with a search for the band edges over many further k-points): 43 s on 16 vCPUs (Intel Xeon).", "Together these used 26 vCPU-minutes."]}}